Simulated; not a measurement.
{"formula": "La5Cu4AuAl15", "space_group": "I4mm", "property": "surface energy and work function", "of": {"face": "(1 1 10)", "terminations": ["Cu4Au, with La5Al10 at 0.71 Å beneath it as cut", "5 Al, with La5Al10 at 0.50 Å beneath it as cut"]}, "method": {"name": "r²SCAN on a slab", "program": "dft", "known_error": "In our r²SCAN tests, work functions were 0.2 eV too low on average and up to 0.7 (37 faces of 16 crystals), and five elements' mean surface energies within 21% of measurement; compounds' are untested."}, "notes": ["The surface stress is rough: in our test on one face of a metal, it went from 0.8 to 1.9 N/m with the mesh and the thickness.", "The cut breaks 16.0 La–Al (3.20 to 3.59 Å), 10.7 Al–Al (2.71 to 3.05 Å), 4.3 Cu–Al (2.47 Å), 4.3 La–Cu (3.37 Å), 1.1 Au–Al (2.56 Å) and 1.1 La–Au (3.39 Å) bonds per nm², for the two new faces together.", "The slab's two sides differ, so its energy and stress are their means, and any pair of numbers is in the order of the terminations.", "The slab is bare and stoichiometric. A learned potential (PET-OMat) chose its cut and starting positions, from which r²SCAN relaxed it, with its middle held. A reconstruction may have been missed, and no other thickness was tried.", "The values leave out spin–orbit coupling."], "values": {"mean_surface_energy_J_per_m2": 1.28, "work_function_eV": [3.77, 3.99], "mean_tensile_surface_stress_averaged_over_directions_N_per_m": 0.9, "outer_atoms_move_out_from_slab_middle_A": [{"Cu": -0.42, "Au": -0.32}, {"Al": 0.01}]}, "structure": {"cell": {"a": 4.307, "c": 53.507}, "sites": [["La", "2a", 0, 0, 0], ["La", "2a", 0, 0, 0.1988], ["La", "2a", 0, 0, 0.3971], ["La", "2a", 0, 0, 0.5996], ["La", "2a", 0, 0, 0.798], ["Cu", "2a", 0, 0, 0.0726], ["Cu", "2a", 0, 0, 0.2709], ["Cu", "2a", 0, 0, 0.6718], ["Cu", "2a", 0, 0, 0.87], ["Au", "2a", 0, 0, 0.472], ["Al", "2a", 0, 0, 0.118], ["Al", "2a", 0, 0, 0.3162], ["Al", "2a", 0, 0, 0.5191], ["Al", "2a", 0, 0, 0.7172], ["Al", "2a", 0, 0, 0.9154], ["Al", "4b", 0, 0.5, 0.0498], ["Al", "4b", 0, 0.5, 0.1491], ["Al", "4b", 0, 0.5, 0.2482], ["Al", "4b", 0, 0.5, 0.3473], ["Al", "4b", 0, 0.5, 0.4463]], "relaxed_in": "r²SCAN", "starting_structure": "a calculated one from the Materials Project", "slab": {"atoms": 100, "thickness_A": 10.6, "surface_cell": {"a": 6.09, "b": 30.78, "gamma": 90.0}}}, "ground_state": {"method": "r²SCAN", "program": "dft", "energy_above_hull_meV_per_atom": 2, "magnetic_order": "none"}, "run_times": {"this_property": ["The learned potential PET-OMat, first guess at the structure, which DFT may not use (25 atoms): 9 s on 4 vCPUs (AMD EPYC).", "The learned potential PET-OMat, screening and relaxations of candidate slabs, 4 runs: from 40 s (at most 112 atoms, 1 face) to 2.7 min (at most 112 atoms, 12 faces) on 16 vCPUs (Intel Xeon), summing to 5.2 min.", "r²SCAN relaxation in a fixed cell, 5 runs (cell with vacuum): from 25 s (25 atoms, 81 k-points, 4 steps) to 8.9 min (100 atoms, 12 k-points, 6 steps) on 16 vCPUs (Intel Xeon), summing to 22 min.", "r²SCAN single point, 8 runs: from 29 s (25 atoms, 169 k-points, cell with vacuum) to 8.4 min (75 atoms, 39 k-points, cell with vacuum) on 16 vCPUs (Intel Xeon), summing to 33 min.", "Together these used 16 vCPU-hours.", "These runs were for 5 cuts of its faces together."]}}